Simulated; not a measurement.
{"formula": "Ba3NiSb2O9", "space_group": "P6_3/mmc", "property": "infrared spectrum", "method": {"name": "r²SCAN+U (U = 2.4 eV on Ni), from the harmonic vibrations at Γ and the Born charges, with those charges from Berry phases, and with the electronic permittivity in HSE06", "program": "dft", "known_error": "In our tests of r²SCAN on 200 measured infrared and Raman lines of 41 crystals, half of the frequencies were within 1.6% and nine in ten within 7%, soft ones worst, but no intensity was compared with a measurement; none of those tests was on a magnet."}, "notes": ["By symmetry, the optical modes are 5A1g + 6E1g + 8E2g, seen in Raman spectra alone; 6A2u + 8E1u, seen in infrared spectra alone; and A1u + 2A2g + 6B1g + 2B1u + B2g + 6B2u + 7E2u, seen in neither.", "The magnetic order has less symmetry than the atoms, and the modes are averaged over its domains, so any splitting that it causes is left out.", "The lines are at their harmonic, transverse frequencies. Stability away from Γ wasn't calculated. Intensities are areas, averaged over directions and for a mole of the formula as it's written. A relative one has the largest as 100, and is null where symmetry forbids the line. Brackets give the direction of the field that is absorbed. Only the main shares of the kinetic energy are given. A line with no motion named may still stretch bonds.", "The values leave out spin–orbit coupling.", "The remaining notes are on the crystal's structure and ground state.", "In our tests on oxides of divalent Mn or Ni, the gap in r²SCAN with a U was mostly too narrow, by up to 1.8 eV.", "r²SCAN+U can choose the wrong magnetic order, or give one to a crystal that really has none."], "caution": "Some of these results are doubtful; see the notes after them.", "structure": {"cell": {"a": 5.85, "c": 14.449}, "sites": [["Ba", "2b", 0, 0, 0.25], ["Ba", "4f", "1/3", "2/3", 0.0876], ["Ni", "2a", 0, 0, 0], ["Sb", "4f", "1/3", "2/3", 0.6513], ["O", "6h", 0.5183, 0.0366, 0.25], ["O", "12k", 0.1689, 0.3378, 0.5838]], "relaxed_in": "r²SCAN+U (U = 2.4 eV on Ni)", "starting_structure": "a calculated one from the Materials Project"}, "values": {"infrared_active_lines": 14, "strongest_line_cm-1": 656, "its_intensity_km_per_mol": 2256, "total_intensity_km_per_mol": 9716, "highest_polar_longitudinal_frequency_cm-1": 740, "lines": [{"frequency_cm-1": 48, "symmetry": "E1g", "relative_intensity": null, "raman_active": true, "kinetic_energy": "O 59%, Sb 21%, Ba 20%"}, {"frequency_cm-1": 53, "symmetry": "E2g", "relative_intensity": null, "raman_active": true, "kinetic_energy": "Ba 55%, Sb 27%, O 19%"}, {"frequency_cm-1": 55, "symmetry": "E2u", "relative_intensity": null, "raman_active": false, "kinetic_energy": "Ba 50%, Sb 21%, O 18%"}, {"frequency_cm-1": 64, "symmetry": "A2g", "relative_intensity": null, "raman_active": false, "kinetic_energy": "O 100%"}, {"frequency_cm-1": 84, "symmetry": "B1g", "relative_intensity": null, "raman_active": false, "kinetic_energy": "Ba 93%"}, {"frequency_cm-1": 94, "symmetry": "A1g", "relative_intensity": null, "raman_active": true, "kinetic_energy": "Ba 98%"}, {"frequency_cm-1": 94, "symmetry": "A2u (∥ c)", "relative_intensity": 0, "raman_active": false, "kinetic_energy": "Ba 96%"}, {"frequency_cm-1": 95, "symmetry": "B1g", "relative_intensity": null, "raman_active": false, "kinetic_energy": "Ba 95%"}, {"frequency_cm-1": 100, "symmetry": "A2u (∥ c)", "relative_intensity": 17, "raman_active": false, "kinetic_energy": "Ba 52%, Sb 25%, O 19%"}, {"frequency_cm-1": 101, "symmetry": "B2u", "relative_intensity": null, "raman_active": false, "kinetic_energy": "Ba 97%"}, {"frequency_cm-1": 106, "symmetry": "E1g", "relative_intensity": null, "raman_active": true, "kinetic_energy": "Ba 77%, O 22%"}, {"frequency_cm-1": 107, "symmetry": "E1u (⊥ c)", "relative_intensity": 4, "raman_active": false, "kinetic_energy": "Ba 95%"}, {"frequency_cm-1": 110, "symmetry": "E2g", "relative_intensity": null, "raman_active": true, "kinetic_energy": "Ba 98%"}, {"frequency_cm-1": 118, "symmetry": "E2u", "relative_intensity": null, "raman_active": false, "kinetic_energy": "Ba 49%, O 28%, Sb 18%"}, {"frequency_cm-1": 121, "symmetry": "E2g", "relative_intensity": null, "raman_active": true, "kinetic_energy": "O 51%, Ba 37%"}, {"frequency_cm-1": 121, "symmetry": "B2g", "relative_intensity": null, "raman_active": false, "kinetic_energy": "O 100%"}, {"frequency_cm-1": 123, "symmetry": "E1u (⊥ c)", "relative_intensity": 35, "raman_active": false, "kinetic_energy": "Ba 54%, Sb 20%, O 19%"}, {"frequency_cm-1": 136, "symmetry": "B1u", "relative_intensity": null, "raman_active": false, "kinetic_energy": "O 100%"}, {"frequency_cm-1": 145, "symmetry": "B1g", "relative_intensity": null, "raman_active": false, "kinetic_energy": "Sb 72%, O 19%"}, {"frequency_cm-1": 167, "symmetry": "E2g", "relative_intensity": null, "raman_active": true, "kinetic_energy": "O 66%, Sb 25%"}, {"frequency_cm-1": 179, "symmetry": "A1u", "relative_intensity": null, "raman_active": false, "kinetic_energy": "O 100%"}, {"frequency_cm-1": 185, "symmetry": "B2u", "relative_intensity": null, "raman_active": false, "kinetic_energy": "Ni 76%"}, {"frequency_cm-1": 193, "symmetry": "E1u (⊥ c)", "relative_intensity": 4, "raman_active": false, "kinetic_energy": "O 96%"}, {"frequency_cm-1": 206, "symmetry": "E1g", "relative_intensity": null, "raman_active": true, "kinetic_energy": "Sb 67%, O 30%"}, {"frequency_cm-1": 207, "symmetry": "E2u", "relative_intensity": null, "raman_active": false, "kinetic_energy": "Ni 58%, O 40%"}, {"frequency_cm-1": 213, "symmetry": "E1u (⊥ c)", "relative_intensity": 34, "raman_active": false, "kinetic_energy": "Ni 84%"}, {"frequency_cm-1": 223, "symmetry": "A2u (∥ c)", "relative_intensity": 17, "raman_active": false, "kinetic_energy": "Ni 84%"}, {"frequency_cm-1": 232, "symmetry": "A2g", "relative_intensity": null, "raman_active": false, "kinetic_energy": "O 100%"}, {"frequency_cm-1": 233, "symmetry": "E2u", "relative_intensity": null, "raman_active": false, "kinetic_energy": "Sb 50%, O 27%, Ni 23%"}, {"frequency_cm-1": 239, "symmetry": "B1u", "relative_intensity": null, "raman_active": false, "kinetic_energy": "O 100%"}, {"frequency_cm-1": 269, "symmetry": "E2u", "relative_intensity": null, "raman_active": false, "kinetic_energy": "O 97%"}, {"frequency_cm-1": 277, "symmetry": "E1u (⊥ c)", "relative_intensity": 22, "raman_active": false, "kinetic_energy": "O 92%"}, {"frequency_cm-1": 282, "symmetry": "A1g", "relative_intensity": null, "raman_active": true, "kinetic_energy": "Sb 66%, O 33%"}, {"frequency_cm-1": 286, "symmetry": "A2u (∥ c)", "relative_intensity": 57, "raman_active": false, "kinetic_energy": "O 70%, Sb 30%"}, {"frequency_cm-1": 302, "symmetry": "B2u", "relative_intensity": null, "raman_active": false, "kinetic_energy": "Sb 66%, Ni 21%"}, {"frequency_cm-1": 304, "symmetry": "E1g", "relative_intensity": null, "raman_active": true, "kinetic_energy": "O 99%"}, {"frequency_cm-1": 311, "symmetry": "E2g", "relative_intensity": null, "raman_active": true, "kinetic_energy": "O 96%"}, {"frequency_cm-1": 356, "symmetry": "B1g", "relative_intensity": null, "raman_active": false, "kinetic_energy": "O 94%"}, {"frequency_cm-1": 381, "symmetry": "A1g", "relative_intensity": null, "raman_active": true, "kinetic_energy": "O 73%, Sb 25%"}, {"frequency_cm-1": 386, "symmetry": "E2g", "relative_intensity": null, "raman_active": true, "kinetic_energy": "O 79%, Sb 21%"}, {"frequency_cm-1": 388, "symmetry": "E1u (⊥ c)", "relative_intensity": 58, "raman_active": false, "kinetic_energy": "O 77%, Sb 22%"}, {"frequency_cm-1": 395, "symmetry": "B2u", "relative_intensity": null, "raman_active": false, "kinetic_energy": "O 83%"}, {"frequency_cm-1": 416, "symmetry": "E1g", "relative_intensity": null, "raman_active": true, "kinetic_energy": "O 99%", "motion": "stretches Sb–O"}, {"frequency_cm-1": 417, "symmetry": "E2u", "relative_intensity": null, "raman_active": false, "kinetic_energy": "O 98%", "motion": "stretches Sb–O"}, {"frequency_cm-1": 491, "symmetry": "E2g", "relative_intensity": null, "raman_active": true, "kinetic_energy": "O 96%", "motion": "stretches Sb–O"}, {"frequency_cm-1": 492, "symmetry": "E1u (⊥ c)", "relative_intensity": 16, "raman_active": false, "kinetic_energy": "O 96%", "motion": "stretches Sb–O"}, {"frequency_cm-1": 505, "symmetry": "A2u (∥ c)", "relative_intensity": 48, "raman_active": false, "kinetic_energy": "O 88%", "motion": "stretches Sb–O"}, {"frequency_cm-1": 584, "symmetry": "B1g", "relative_intensity": null, "raman_active": false, "kinetic_energy": "O 88%", "motion": "stretches Sb–O"}, {"frequency_cm-1": 615, "symmetry": "A1g", "relative_intensity": null, "raman_active": true, "kinetic_energy": "O 98%", "motion": "stretches Sb–O"}, {"frequency_cm-1": 616, "symmetry": "B2u", "relative_intensity": null, "raman_active": false, "kinetic_energy": "O 98%", "motion": "stretches Sb–O"}, {"frequency_cm-1": 634, "symmetry": "E2g", "relative_intensity": null, "raman_active": true, "kinetic_energy": "O 91%", "motion": "stretches Sb–O"}, {"frequency_cm-1": 636, "symmetry": "E1g", "relative_intensity": null, "raman_active": true, "kinetic_energy": "O 91%", "motion": "stretches Sb–O"}, {"frequency_cm-1": 656, "symmetry": "E1u (⊥ c)", "relative_intensity": 100, "raman_active": false, "kinetic_energy": "O 92%", "motion": "stretches Sb–O"}, {"frequency_cm-1": 657, "symmetry": "E2u", "relative_intensity": null, "raman_active": false, "kinetic_energy": "O 92%", "motion": "stretches Sb–O"}, {"frequency_cm-1": 707, "symmetry": "A2u (∥ c)", "relative_intensity": 18, "raman_active": false, "kinetic_energy": "O 98%", "motion": "stretches Sb–O"}, {"frequency_cm-1": 743, "symmetry": "B2u", "relative_intensity": null, "raman_active": false, "kinetic_energy": "O 93%", "motion": "stretches Sb–O"}, {"frequency_cm-1": 756, "symmetry": "B1g", "relative_intensity": null, "raman_active": false, "kinetic_energy": "O 95%", "motion": "stretches Sb–O"}, {"frequency_cm-1": 761, "symmetry": "A1g", "relative_intensity": null, "raman_active": true, "kinetic_energy": "O 94%", "motion": "stretches Sb–O"}]}, "ground_state": {"method": "r²SCAN+U", "program": "dft", "energy_above_hull_meV_per_atom": 0, "magnetic_order": "antiferromagnetic"}, "notes_on_the_results": {"notes": ["The field's k-mesh was a little too coarse. So HSE06's response is corrected by half of the change that PBEsol+U shows from that mesh to a converged one, since HSE06's electronic permittivity changed by about that share in our tests. Uncorrected, the mean electronic permittivity is 3.80. In our tests HSE06's electronic permittivity was 5% below the measured one in MnO, and 7 to 25% below PBEsol+U's in four oxides.", "The Born charges, as means over directions and each element's atoms, are 2.79 for Ba, 2.58 for Ni, 4.24 for Sb and −2.16 for O.", "The remaining notes are on the crystal's structure and ground state.", "A non-collinear magnetic order, of which none was calculated, is likely to be lower."]}, "run_times": {"this_property": ["r²SCAN+U finite-difference Γ-point phonons with their ground state (60 atoms, 12 k-points, spin-polarised): 87 min on 16 vCPUs (AMD EPYC).", "r²SCAN+U single point with Berry-phase polarisation, 31 runs (60 atoms, 24 k-points, spin-polarised): 6.2 to 14 min each on 16 vCPUs, summing to 5.1 h.", "HSE06 single point (60 atoms, 4 k-points, spin-polarised): 50 s on 16 vCPUs (AMD EPYC).", "HSE06 DFPT permittivity and Born charges with their ground state (60 atoms, 4 k-points, spin-polarised): 61 min on 32 vCPUs (AMD EPYC).", "PBEsol+U single point, 2 runs (60 atoms, spin-polarised): 19 s (12 k-points) and 44 s (48 k-points) on 16 vCPUs (AMD EPYC).", "PBEsol+U single point with band energies, 2 runs (60 atoms, 48 k-points, spin-polarised): 63 s (bands at 14 k-points) and 99 s (bands at 39 k-points) on 16 vCPUs (AMD EPYC).", "PBEsol+U DFPT permittivity and Born charges with their ground state (60 atoms, 4 k-points, spin-polarised): 8.1 min on 16 vCPUs (AMD EPYC).", "PBEsol+U DFPT permittivity and Born charges with their ground state (60 atoms, 24 k-points, 64-point k-mesh for the field's response in a reduced basis, spin-polarised): 18 min on 32 vCPUs (AMD EPYC).", "Together these used 150 vCPU-hours."]}}